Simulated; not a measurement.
{"formula": "Cd2(SO4)(OH)2", "space_group": "C2/c", "property": "point defect", "of": {"defect": "F on O's site", "site": ["O", "8f", 0.1816, 0.1335, 0.7995]}, "method": {"name": "HSE06 supercell at one k-point, with the atoms held where r²SCAN left them after a search in PBEsol, and corrected for its size", "program": "VASP 6.6.1, with our DFT code for the band gap and the permittivities, and pydefect 0.10.1 for the correction"}, "notes": ["Only the nearest neighbours are listed, so longer bonds may be left out.", "The remaining notes are on the crystal's structure and ground state.", "The gap in r²SCAN is typically 20 to 30% too narrow, by our tests."], "caution": "Some of these results are doubtful; see the notes after them.", "values": {"host_band_gap_eV": 4.57, "stable_charges": [1, -1], "transition_levels": [{"charges": "+1/-1", "above_valence_band_eV": 3.92, "below_conduction_band_eV": 0.65}]}, "structure": {"cell": {"a": 11.602, "b": 7.753, "c": 6.485, "beta": 116.74}, "sites": [["Cd", "8f", 0.2487, 0.0974, 0.1866], ["H", "8f", 0.0904, 0.1398, 0.6931], ["S", "4e", 0, 0.3132, 0.25], ["O", "8f", 0.0417, 0.2056, 0.108], ["O", "8f", 0.1093, 0.4248, 0.4058], ["O", "8f", 0.1816, 0.1335, 0.7995]], "relaxed_in": "r²SCAN", "starting_structure": "a calculated one from the Materials Project"}, "ground_state": {"method": "r²SCAN", "program": "our DFT code", "energy_above_hull_meV_per_atom": 0, "magnetic_order": "none"}, "notes_on_the_results": {"notes": ["Charges from +1 to −1 were calculated, in a supercell of 88 atoms whose images lie 10.1 Å apart. There, at one mean-value k-point, away from Γ, VASP relaxed 13 defect structures with PBEsol, and then, with r²SCAN, the best at each charge that the defect held. A relaxation stops, often at its first step in the second functional, once it is predicted to gain under 4 meV more in the first or 8 meV in the second, and that gain is counted. One that runs out of steps may have up to 50 meV left. The size correction (after Kumagai and Oba) uses a static permittivity of 7.0 to 8.1 by axis. Of three sites it is on the one that is lowest at a charge of +1, by 0.83 and 0.92 eV in PBEsol. Its other charges were started only there, and on another site its levels may differ.", "VASP then ran HSE06 on four of the defect's structures and on the perfect cell, with the atoms held. Those are the states that were stable in r²SCAN or might become so, and the hybrid hasn't tested any other charge. The valence-band top is the perfect cell's highest level, moved by r²SCAN's step from its k-point to the true top, and the gap of 4.6 eV is HSE06's by our DFT code.", "As the Fermi level rises through the gap, the defect's charge goes from +1 to −1. (+1/−1) lies 3.92 eV above the valence-band top and 0.65 eV below the conduction-band bottom. It takes more than one electron at once (negative U), and there the charge 0 lies 0.56 eV higher by a hydrogen-like estimate.", "Counting from the valence-band top, the study from r²SCAN's energies, in the same gap, has (+1/−1) at 3.76 eV.", "At a charge of +1, it has 1 H at 1.32 Å, where O had 1 H at 0.97 Å. At a charge of −1, it has 3 Cd at 2.19 to 2.38 Å and 2 H at 2.39 to 2.49 Å, where O had 1 H at 0.97 Å and 3 Cd at 2.20 to 2.29 Å, and lies 0.7 Å off the site, and one H atom has moved 2.1 Å off its site.", "HSE06 often makes so wide a gap too narrow, by a few tenths of an eV or, in the widest, by over 2 eV, so levels may lie further from one edge or both than is given, and one just inside the true gap may be missed."], "on_the_method": {"known_error": "Twenty donors' levels were 0.13 eV from measured ones on average, but the eight deeper than 0.1 eV were 0.3 off and the worst 1.2."}}, "run_times": {"this_property": ["Our DFT code, r²SCAN single point (22 atoms, 36 k-points): 15 s on 4 vCPUs (Intel Xeon).", "Our DFT code, HSE06 single point with band energies (22 atoms, 3×3×3 k-mesh, bands at 1 k-point): 52 s on 16 vCPUs (AMD EPYC).", "Our DFT code, r²SCAN single point with band energies (22 atoms, 75 k-points, bands at 4 k-points): 21 s on 4 vCPUs (Intel Xeon).", "Our DFT code, r²SCAN DFPT Γ-point phonons, permittivity and Born charges with their ground state (22 atoms, 36 k-points, further k-points of its own for the field's response): 46 s on 16 vCPUs (AMD EPYC).", "pydefect, finite-size charge corrections, 21 runs: 2 to 4 s each on 4 vCPUs, summing to 55 s.", "Its runs, timed or not, include those on the perfect crystal, and the semilocal search for the defect's structures."]}}